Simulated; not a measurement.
{"formula": "Ag2MgGeS4", "space_group": "I-4", "property": "point defect", "of": {"defect": "N on S's site"}, "method": {"name": "HSE06 supercell at one k-point, with the atoms held where r²SCAN left them after a search in PBEsol, and corrected for its size", "program": "VASP 6.6.1, with our DFT code for the band gap and the permittivities, and pydefect 0.10.1 for the correction", "known_error": "Only two deep acceptors' levels were checked, which were 0.06 and 0.13 eV deeper than measured."}, "notes": ["Charges from +3 to −1 were calculated, in a supercell of 48 atoms whose images lie 10.6 Å apart. There, at one mean-value k-point, away from Γ, VASP relaxed 16 defect structures with PBEsol, and then, with r²SCAN, the best at each charge that the defect held. A relaxation stops, often at its first step in the second functional, once it is predicted to gain under 4 meV more in the first or 8 meV in the second, and that gain is counted. One that runs out of steps may have up to 50 meV left. The size correction (after Kumagai and Oba) uses a static permittivity of 7.9 to 8.3 by axis.", "Only the nearest neighbours are listed, so longer bonds may be left out.", "The remaining notes are on the crystal's structure and ground state.", "r²SCAN puts Cu's and Ag's filled d levels too high, so such a compound's gap is typically 0.6 to 1.1 eV too narrow, and can close."], "caution": "Some of these results are doubtful; see the notes after them.", "values": {"host_band_gap_eV": 2.43, "stable_charges": null, "transition_levels": [{"charges": "+2/0", "above_valence_band_eV": null, "below_conduction_band_eV": null}, {"charges": "0/-1", "above_valence_band_eV": 0.77, "below_conduction_band_eV": 1.65}]}, "structure": {"cell": {"a": 5.754, "c": 10.812}, "sites": [["Ag", "2a", 0, 0, 0], ["Ag", "2c", 0, 0.5, 0.25], ["Mg", "2b", 0, 0, 0.5], ["Ge", "2d", 0, 0.5, 0.75], ["S", "8g", 0.217, 0.2689, 0.6314]], "relaxed_in": "r²SCAN", "starting_structure": "a calculated one, made by putting other elements into a structure from the Materials Project or the Crystallography Open Database and relaxing it with the learned potential PET-OMat"}, "ground_state": {"method": "r²SCAN", "program": "our DFT code", "energy_above_hull_meV_per_atom": 3, "magnetic_order": "none"}, "notes_on_the_results": {"notes": ["VASP then ran HSE06 on four of the defect's structures and on the perfect cell, with the atoms held. Those are the states that were stable in r²SCAN or might become so, and the hybrid hasn't tested any other charge. The valence-band top is the perfect cell's highest level, moved by r²SCAN's step from its k-point to the true top, and the gap of 2.4 eV is HSE06's by our DFT code.", "As the Fermi level rises through the gap, the defect's charge seems to go from +2 to 0, then −1. (+2/0) isn't settled: at a charge of +1, a further electron may well be held like the one before it, but this method can't show by how much. Whatever that state's energy, the charges +2 and 0 cross 0.05 eV above the valence-band top and 2.38 eV below the conduction-band bottom. The charge of 0 may not be stable at all, since the state at a charge of +1 may lie lower. (0/−1) lies 0.77 eV above the valence-band top and 1.65 eV below the conduction-band bottom.", "Counting from the valence-band top, the study from r²SCAN's energies, in the same gap, has (0/−1) at 0.91 eV.", "At a charge of −1, it has 1 Ge at 1.79 Å, 1 Mg at 1.99 Å and 2 Ag at 2.22 to 2.27 Å, where S had 1 Ge at 2.23 Å, 1 Mg at 2.44 Å and 2 Ag at 2.54 to 2.59 Å, and lies 0.3 Å off the site. At a charge of 0, with one unpaired electron and 49% of the atoms' spin on one N, it has 1 Ge at 1.85 Å, 1 Mg at 2.06 Å and 2 Ag at 2.19 to 2.24 Å, where S had 1 Ge at 2.23 Å, 1 Mg at 2.44 Å and 2 Ag at 2.54 to 2.59 Å, and lies 0.3 Å off the site. At a charge of +2, with one unpaired electron and 75% of the atoms' spin on one N and one S, it has 1 S at 1.70 Å, 1 Ge at 1.89 Å and 1 Mg at 2.10 Å, where S had 1 Ge at 2.23 Å, 1 Mg at 2.44 Å and 2 Ag at 2.54 to 2.59 Å (of which 2 Ag are now 3.72 to 4.36 Å away), and lies 1.3 Å off the site, and one S atom has moved 0.9 Å towards the defect's site.", "HSE06 often makes so wide a gap too narrow, by a few tenths of an eV or, in the widest, by over 2 eV, so levels may lie further from one edge or both than is given, and one just inside the true gap may be missed."]}, "run_times": {"this_property": ["Our DFT code, r²SCAN single point (8 atoms, 4×4×4 k-mesh): 7 s on 4 vCPUs (AMD EPYC).", "Our DFT code, HSE06 single point with band energies (8 atoms, 4×4×4 k-mesh, bands at 1 k-point): 36 s on 16 vCPUs (AMD EPYC).", "Our DFT code, r²SCAN single point with band energies (8 atoms, 5×5×5 k-mesh, bands at 4 k-points): 7 s on 4 vCPUs (AMD EPYC).", "Our DFT code, r²SCAN DFPT Γ-point phonons, permittivity and Born charges with their ground state (8 atoms, 75 k-points, further k-points of its own for the field's response): 33 s on 16 vCPUs (AMD EPYC).", "pydefect, finite-size charge corrections, 25 runs: 2 to 5 s each on 4 vCPUs, summing to 60 s.", "Its runs, timed or not, include those on the perfect crystal, and the semilocal search for the defect's structures."]}}